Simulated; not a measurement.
{"reaction": "Hf(NMe2)(OH)3 → Hf(OH)3 + NMe2", "what": "Loss of NMe2 from (dimethylamido)trihydroxohafnium as a radical, in the gas", "ligands": {"NMe2": "dimethylamido", "OH": "hydroxo"}, "about": "Each species is calculated as one uncharged molecule in vacuum, in its lowest form found, whatever its form in a real solid, liquid or vapour. Molecules are chosen to fill series, and some have never been made.", "series": ["Loss of NMe2 from M(NMe2)(OH)3 as a radical, in the gas", "Loss of X from Hf(OH)3X as a radical, in the gas", "Loss of NMe2 from Hf(NMe2)Z3 as a radical, in the gas", "Loss of NMe2 from Hf(NMe2)ₙ(OH)₄₋ₙ as a radical, in the gas"], "method": {"program": "The DFT code, in Gaussian basis sets, with all electrons and scalar relativity (X2C).", "structures": "Shapes, conformers and spins were searched with the learned potential OrbMol-v2. The lowest few of each spin were then relaxed in PBE0-D3(BJ), which also gave the harmonic vibrations. That used x2c-TZVPPall on C and H, and the energies' basis on other atoms.", "energies": "Single points on those structures, each with a search for lower electronic states, in x2c-TZVPPall (quadruple zeta from K on) with added diffuse functions, and with no counterpoise correction. Open shells are unrestricted, and so is a singlet where that lowers it. Each species has the spin that is lowest in ωB97M-V, which is the main method. ωB97M(2) is a double hybrid. Its second-order term can fail badly for a partly filled d shell, above all in the first row.", "CCSD(T)": "On restricted Hartree–Fock orbitals, in x2c-TZVPPall, plus MP2's change on going to x2c-QZVPPall with added diffuse functions. Hf to Hg instead have cc-pwCVTZ-PP and cc-pwCVQZ-PP, with core potentials. The valence is correlated, with any shells just under it, and the rest is frozen. It isn't extrapolated to a complete basis.", "thermal_terms": "An ideal gas at 1 bar, of rigid rotors with PBE0-D3(BJ)'s unscaled harmonic vibrations. The entropy of modes under about 100 cm⁻¹ is damped by Grimme's formula. Only one conformer counts, so entropies and free energies of floppy molecules are rough. All the methods share these terms, and the spin–orbit shift.", "charges_and_bond_orders": "Intrinsic charges and spin populations come from the DFT code's own form of intrinsic atomic orbitals, and bond orders are Wiberg–Mayer indices in similar orbitals.", "spin_orbit_coupling": "Its shift is that of self-consistent two-component PBE0, in a triple-zeta basis with spin–orbit core potentials on heavy atoms. A light degenerate radical has its first-order lowering instead, and a free F, Cl or Br atom has its hydride's shift plus that lowering (an atom's from the DFT code's built-in PBE atom)."}, "check_against_measurements": "This reaction counts as unchecked, as the check had too few cases like it. On 30 measured transition metals' bond enthalpies (nearly all to F, Cl or methyl, and none of them to Zr or Hf), ωB97M-V is off by a mean of 18 kJ/mol (4.8%), and passes the marks that were set beforehand.", "check_of_the_search": "Of 139 random reactions that were searched again, with 2.5 times the effort and other random starts, 0 of 263 species and 2 of 32 saddles came out over 4 kJ/mol lower. The largest fall in a barrier was 41 kJ/mol (13%). The reaction enthalpies moved by a mean of 0.1 kJ/mol (0.04%). That leaves out 1 whose repeat hadn't ended.", "products_less_reactants": {"enthalpy_at_298_K_kJ_per_mol": {"ωB97M-V": 375.3, "PBE0-D3(BJ)": 359.4, "r²SCAN-D4": 351.4, "ωB97M(2)": 379.8, "CCSD(T)": 381.1}, "agreement": "The 5 values agree on its sign. They span 30 kJ/mol, or 8% of ωB97M-V's.", "its_parts_kJ_per_mol": {"ωB97M-V electronic energy": 385.0, "spin–orbit shift": 0.2, "PBE0-D3(BJ) zero-point energy": -10.5, "heating to 298 K": 0.5}, "PBE0-D3(BJ)_entropy_at_298_K_J_per_mol_K": 168, "ωB97M-V_Gibbs_energy_at_1_bar_kJ_per_mol": {"298 K": 325, "500 K": 291, "700 K": 257}, "D3(BJ)_dispersion's_part_of_PBE0's_value_kJ_per_mol": 11.6}, "the_broken_bond_in_PBE0-D3(BJ)": {"ligand": "NMe2", "distances_Å": {"Hf–N": 2.021}, "bond_order": 0.97, "relaxed_force_constant_N_per_m": 324, "ligand's_intrinsic_charge_e": -0.34, "ligand's_Bader_charge_e": -0.59, "electronic_energy_to_part_the_unrelaxed_fragments_kJ_per_mol": 395, "their_relaxation_afterwards_kJ_per_mol": {"the rest": -25, "the ligand": -1}}, "ceilings_on_the_rate": {"method": "A rough ceiling, as no path was searched: the equilibrium constant, times the rate at which the two products would rejoin if every collision of hard spheres 5 Å across did so, and at most kT/h. A barrier to rejoining, a change of spin or the need to line up makes the real rate lower, perhaps by powers of ten. It's the forward rate alone, in the high-pressure limit, so a small molecule at a reactor's pressure can be far slower, and a surface far faster. The rates aren't checked against measurements, and an error of 10 kJ/mol changes one 8-fold at 300 °C. The methods share their entropies, whose error can be tenfold too, and isn't in the spread.", "200 °C": {"log10_of_the_rate_per_s": {"ωB97M-V": -22.8, "PBE0-D3(BJ)": -21.0, "r²SCAN-D4": -20.2, "ωB97M(2)": -23.3, "CCSD(T)": -23.4}, "spread_across_methods_in_powers_of_ten": 3.3, "in_ωB97M-V": {"set_by": "the products' parting", "ΔH_kJ_per_mol": 373, "log10_of_the_prefactor_of_exp(−ΔH/RT)_per_s": 18.4}}, "300 °C": {"log10_of_the_rate_per_s": {"ωB97M-V": -15.6, "PBE0-D3(BJ)": -14.1, "r²SCAN-D4": -13.4, "ωB97M(2)": -16.0, "CCSD(T)": -16.1}, "spread_across_methods_in_powers_of_ten": 2.7, "in_ωB97M-V": {"set_by": "the products' parting", "ΔH_kJ_per_mol": 372, "log10_of_the_prefactor_of_exp(−ΔH/RT)_per_s": 18.3}}, "400 °C": {"log10_of_the_rate_per_s": {"ωB97M-V": -10.5, "PBE0-D3(BJ)": -9.3, "r²SCAN-D4": -8.7, "ωB97M(2)": -10.9, "CCSD(T)": -11.0}, "spread_across_methods_in_powers_of_ten": 2.3, "in_ωB97M-V": {"set_by": "the products' parting", "ΔH_kJ_per_mol": 371, "log10_of_the_prefactor_of_exp(−ΔH/RT)_per_s": 18.2}}}, "species": [{"species": "Hf(NMe2)(OH)3", "name": "(dimethylamido)trihydroxohafnium", "formula": "C2H9HfNO3", "spin": "singlet", "starts_relaxed": {"by the learned potential": 32, "by DFT, until clearly higher": 2}, "in_PBE0-D3(BJ)": {"bonds_to_the_centre": [{"ligand": "NMe2", "count": 1, "distances_Å": {"Hf–N": 2.021}, "bond_order": 0.97, "relaxed_force_constant_N_per_m": 324, "ligand's_intrinsic_charge_e": -0.34}, {"ligand": "OH", "count": 3, "distances_Å": {"Hf–O": 1.931}, "bond_order": 0.99, "relaxed_force_constant_N_per_m": 293, "ligand's_intrinsic_charge_e": -0.41}], "angles_degrees": {"N–Hf–O": [107, 111], "O–Hf–O": [109, 115]}, "centre's_charge_e": {"intrinsic": 1.59, "Bader": 2.65}, "dipole_moment_D": 0.67, "highest_filled_level_eV": -6.14, "orbital_gap_eV": 5.7, "zero_point_energy_kJ_per_mol": 310.1, "entropy_at_298_K_J_per_mol_K": 473, "strongest_harmonic_infrared_bands_[cm⁻¹,km/mol]": [[284, 200], [358, 168], [660, 266], [2974, 218], [4025, 358]], "atoms_Å": "Hf 0.000 0.000 0.000; C -1.261 -2.583 -1.048; N -1.175 -1.644 0.044; C -2.024 -2.014 1.150; H -0.981 -3.597 -0.730; H -0.590 -2.300 -1.862; H -2.280 -2.639 -1.458; H -1.921 -1.306 1.976; H -3.084 -2.039 0.859; H -1.769 -3.011 1.537; O 0.430 0.425 1.833; H 0.715 1.051 2.490; O 1.512 -0.434 -1.120; H 2.283 -0.180 -1.614; O -0.943 1.500 -0.784; H -1.769 1.776 -1.167"}}, {"species": "Hf(OH)3", "name": "trihydroxohafnium", "formula": "H3HfO3", "spin": "doublet", "⟨S²⟩_in_ωB97M-V": 0.751, "starts_relaxed": {"by the learned potential": 32, "by DFT, until clearly higher": 5}, "in_PBE0-D3(BJ)": {"bonds_to_the_centre": [{"ligand": "OH", "count": 3, "distances_Å": {"Hf–O": 1.916}, "bond_order": 1.03, "relaxed_force_constant_N_per_m": 347, "ligand's_intrinsic_charge_e": -0.4}], "angles_degrees": {"O–Hf–O": [120]}, "centre's_charge_e": {"intrinsic": 1.21, "Bader": 2.12}, "centre's_intrinsic_spin_population": 1.03, "dipole_moment_D": 0.01, "highest_filled_level_eV": -4.64, "orbital_gap_eV": 3.21, "zero_point_energy_kJ_per_mol": 96.9, "entropy_at_298_K_J_per_mol_K": 362, "strongest_harmonic_infrared_bands_[cm⁻¹,km/mol]": [[151, 26], [271, 439], [328, 228], [680, 319], [4022, 566]], "atoms_Å": "Hf 0.000 0.000 0.000; O -0.170 -1.172 1.506; H -0.482 -1.474 2.352; O 1.139 -0.480 -1.464; H 1.747 -1.013 -1.964; O -0.974 1.650 -0.043; H -1.268 2.484 -0.390"}}, {"species": "NMe2", "name": "dimethylaminyl radical", "formula": "C2H6N", "smiles": "C[N]C", "spin": "doublet", "⟨S²⟩_in_ωB97M-V": 0.754}], "run_times": ["search over shapes, conformers and spins, with the learned potential OrbMol-v2, 3 runs (7 to 16 atoms): 11 to 87 s each on 4 vCPUs (AMD EPYC).", "PBE0-D3(BJ) relaxations and vibrations, in the DFT code (16 atoms): 386 s on 8 vCPUs (AMD EPYC).", "single points in four functionals, with PBE0's charges and bond orders, in the DFT code (16 atoms): 156 s on 8 vCPUs (AMD EPYC).", "PBE0-D3(BJ) relaxations and vibrations, in the DFT code, 2 runs (7 to 9 atoms): 16 to 889 s each on 4 vCPUs (AMD EPYC).", "single points in four functionals, with PBE0's charges and bond orders, in the DFT code, 2 runs (7 to 9 atoms): 31 to 158 s each on 4 vCPUs (AMD EPYC).", "PBE0 single points without and with spin–orbit coupling, in the DFT code (16 atoms): 13 s on 8 vCPUs (AMD EPYC).", "CCSD(T) in a triple-zeta basis, and MP2 in a quadruple-zeta one, in the DFT code (16 atoms): 333 s on 16 vCPUs (AMD EPYC).", "PBE0 single points without and with spin–orbit coupling, in the DFT code, 2 runs (7 to 9 atoms): 23 to 45 s each on 4 vCPUs (AMD EPYC).", "CCSD(T) in a triple-zeta basis, and MP2 in a quadruple-zeta one, in the DFT code, 2 runs (7 to 9 atoms): 28 to 176 s each on 8 vCPUs (AMD EPYC).", "PBE0-D3(BJ) single points of the two unrelaxed fragments, in the DFT code (7 atoms): 19 s on 4 vCPUs (AMD EPYC)."]}